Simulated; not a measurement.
{"formula": "La3Ta2N5S2", "space_group": "I4/mmm", "property": "Bader charges", "method": {"name": "r²SCAN, with Bader's analysis of the density", "program": "our DFT code", "known_error": "In our tests on over 100 crystals, our DFT code's and VASP's mean charges of an element differed by 0.01 e in the median, and by about 0.3 e at most, in perchlorates, where our DFT code's match a calculation with all the electrons."}, "notes": ["A Bader charge is not an oxidation state: in a salt it's usually smaller, and in an alloy it also counts how the atoms share the space.", "Our own script averages the atoms' charges, and gives any maximum of the density on a bond between two like atoms of a non-metal or metalloid to those atoms.", "The values leave out spin–orbit coupling."], "structure": {"cell": {"a": 4.097, "c": 23.23}, "sites": [["La", "2a", 0, 0, 0], ["La", "4e", 0, 0, 0.1664], ["Ta", "4e", 0, 0, 0.416], ["N", "2b", 0, 0, 0.5], ["N", "8g", 0, 0.5, 0.0921], ["S", "4e", 0, 0, 0.298]], "relaxed_in": "r²SCAN", "starting_structure": "a calculated one from the Alexandria database"}, "values": {"mean_charges_e": {"La": 1.96, "Ta": 2.59, "N": -1.7, "S": -1.3}, "mean_basin_volumes_Å3": {"La": 19.0, "Ta": 9.7, "N": 13.3, "S": 26.0}}, "ground_state": {"method": "r²SCAN", "program": "our DFT code", "energy_above_hull_meV_per_atom": 0, "magnetic_order": "none"}, "notes_on_the_results": {"notes": ["The remaining notes are on the crystal's structure and ground state.", "At its size, the gap in r²SCAN is typically 20 to 40% too narrow, by our tests, and can be under half the real one."]}, "run_times": {"this_property": ["Our DFT code, r²SCAN single point with Bader charges (12 atoms, 243 k-points): 20 s on 4 vCPUs (AMD EPYC)."]}}